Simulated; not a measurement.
{"formula": "CsRb4KBi2", "space_group": "P-6m2", "property": "band gap", "method": {"name": "HSE06, without phonons or spin–orbit coupling, but for the values that name the coupling", "program": "dft", "known_error": "In our tests on 27 semiconductors to which it gave under 1 eV, HSE06 missed the measured gap by 0.2 eV on average."}, "notes": ["The change that spin–orbit coupling makes to the gap is from HSE06 made self-consistent with it.", "In our tests on 16 gaps under 4 eV, HSE06 with the coupling was 0.2 eV narrower than measured on average, and it can be 1 eV narrower in an ionic crystal."], "caution": "Some of these results are doubtful; see the notes after them.", "structure": {"cell": {"a": 6.437, "c": 11.275}, "sites": [["Cs", "1a", 0, 0, 0], ["Rb", "2h", "1/3", "2/3", 0.333], ["Rb", "2i", "2/3", "1/3", 0.1658], ["K", "1b", 0, 0, 0.5], ["Bi", "1c", "1/3", "2/3", 0], ["Bi", "1f", "2/3", "1/3", 0.5]], "relaxed_in": "r²SCAN+rVV10", "starting_structure": "a calculated one from the Open Quantum Materials Database"}, "values": {"band_gap_eV": 0.13, "gap_type": "indirect", "valence_top_at": "H", "conduction_bottom_at": "Γ", "least_direct_gap_eV": 0.38, "least_direct_gap_at": "Γ", "band_gap_with_spin_orbit_eV": 0.0}, "ground_state": {"method": "r²SCAN+rVV10", "program": "dft", "energy_above_hull_meV_per_atom": 39, "band_gap_eV": 0.0, "band_gap_with_spin_orbit_eV": 0.0, "magnetic_order": "none"}, "notes_on_the_results": {"notes": ["With the coupling, any gap is under 0.05 eV.", "The remaining notes are on the crystal's structure and ground state.", "The ground state's bands, in r²SCAN+rVV10, touch or overlap only slightly, and that functional can close a real gap.", "Spin–orbit coupling takes the ground state's density of states at the Fermi level from 0.03 to 0.00 per eV per atom."]}, "run_times": {"this_property": ["HSE06 single point with band energies, 7 runs (8 atoms): from 26 s (18 k-points, bands at 3 k-points) to 1.9 min (75 k-points, bands at 6 k-points) on 16 vCPUs, summing to 5.9 min.", "HSE06+SOC single point with band energies (8 atoms, 32 k-points, bands at 1 k-point): 80 s on 32 vCPUs (Intel Xeon).", "Together these used 2.3 vCPU-hours."]}}